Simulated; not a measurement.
{"formula": "MgInGaSn", "space_group": "F-43m", "property": "relaxed structure and formation energy", "method": {"name": "r²SCAN", "program": "dft", "known_error": "On alloys and other crystals with few anions or none in our tests, it missed measured formation enthalpies by 0.05 eV per atom and volumes by 1.5% on average. Its competing phases and elements may have used any of our builds. Put on one zero, their energies agreed within 0.13 meV per atom in nine of ten, but about one magnetic run in fifty ended in another state."}, "notes": ["A learned potential took the relaxation's first steps, and DFT finished it. No distortion of lower symmetry was looked for, except any that an order of spins or orbitals brings, so the crystal may be unstable against one.", "The values with spin–orbit coupling rest on a further run, with no atom moved. All the others leave it out.", "The hull is built from a list of measured and predicted phases of these elements, in the same method. Most of those were relaxed by a learned potential and then loosely by DFT, which in a few left the potential's cell as it was.", "The states at the Fermi level are averaged over about 0.1 eV.", "Our list of phases has no other structure of this formula, so none was compared.", "r²SCAN puts grey tin, the reference for Sn, about 0.1 eV per atom too far below white tin, the metal (against the real difference in Mehl et al., arXiv:2010.07168). So a metal's formation energy can be about 0.1 eV too high for each Sn atom, as our fit to measured intermetallics also finds, with a wide scatter. That changes its energy above the hull only where elemental Sn is a competing phase."], "values": {"formation_energy_eV_per_atom": 0.073, "energy_above_hull_meV_per_atom": 181, "cohesive_energy_eV_per_atom": 2.48, "band_gap_eV": 0.0, "states_at_fermi_level_per_eV_per_atom": 0.28, "unenhanced_sommerfeld_coefficient_mJ_per_K2_per_mol_of_atoms": 0.67, "density_g_per_cm3": 5.84, "volume_Å3_per_atom": 23.29, "magnetic_order": "none", "formation_energy_with_spin_orbit_eV_per_atom": 0.074, "band_gap_with_spin_orbit_eV": 0.0, "states_at_fermi_level_with_spin_orbit_per_eV_per_atom": 0.29, "dimensions_of_bonding": 3, "is_polar": false, "nearest_neighbours_Å": {"Ga–Sn": 3.12, "Mg–In": 3.12}, "neighbours": {"Mg": "4 In at 3.12 Å and 4 Sn at 3.12 Å", "In": "4 Mg at 3.12 Å, 4 Ga at 3.12 Å and 6 Sn at 3.60 Å", "Ga": "4 Sn at 3.12 Å and 4 In at 3.12 Å", "Sn": "4 Ga at 3.12 Å, 4 Mg at 3.12 Å and 6 In at 3.60 Å"}, "shortest_distances_of_other_pairs_Å": {"Mg–Ga": 3.6}, "lowest_mixture_of_other_formulas": [{"formula": "MgInGa", "space_group": "F-43m", "share_of_atoms": 0.75, "formation_energy_eV_per_atom": -0.144, "structure_is_from": "Alexandria"}, {"formula": "Sn", "share_of_atoms": 0.25}], "energy_above_that_mixture_meV_per_atom": 181}, "structure": {"cell": {"a": 7.196}, "sites": [["Mg", "4a", 0, 0, 0], ["In", "4c", 0.25, 0.25, 0.25], ["Ga", "4b", 0.5, 0.5, 0.5], ["Sn", "4d", 0.75, 0.75, 0.75]], "relaxed_in": "r²SCAN", "before_relaxation": {"source": "a calculated one from the Alexandria database", "space_group": "F-43m", "cell": {"a": 7.293}, "sites": [["Mg", "4a", 0, 0, 0], ["In", "4c", 0.25, 0.25, 0.25], ["Ga", "4b", 0.5, 0.5, 0.5], ["Sn", "4d", 0.75, 0.75, 0.75]]}}, "notes_on_the_results": {"notes": ["The formation energy is relative to hcp Mg, tetragonal In, α-Ga and grey Sn.", "No lower state came from starting with parallel or opposed spins.", "Its electrons could fill whole bands, but these overlap the next by at least 1.58 eV."]}, "run_times": {"relaxation_and_ground_state": ["The learned potential PET-MAD, first guess at the structure, which DFT may not use (4 atoms): 11 s on 4 vCPUs (AMD EPYC).", "r²SCAN single point, 8 runs: from 4 s (4 atoms, 432 k-points, light settings) to 13 s (8 atoms, 256 k-points, spin-polarised, light settings) on 4 vCPUs (AMD EPYC), summing to 56 s.", "r²SCAN relaxation, 2 runs (4 atoms, 4 steps): 8 s (432 k-points) and 16 s (13×13×13 k-mesh) on 4 vCPUs (AMD EPYC).", "r²SCAN single point with band energies (4 atoms, 8×8×8 k-mesh, bands at 96 k-points): 8 s on 4 vCPUs (AMD EPYC).", "r²SCAN single point with density of states (4 atoms, 12×12×12 k-mesh): 11 s on 4 vCPUs (AMD EPYC).", "r²SCAN+SOC single point with density of states (4 atoms, 12×12×12 k-mesh): 13 s on 16 vCPUs (AMD EPYC).", "Together these used 11 vCPU-minutes."]}}